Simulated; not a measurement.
{"formula": "Ta2VO6", "space_group": "P4_2/mnm", "property": "core-level binding energy in X-ray photoemission", "of": {"line": "Ta 4f7/2"}, "method": {"name": "HSE06 without the valence electrons' spin–orbit coupling, with a core electron taken out of one atom in a supercell of 72 atoms, and the valence electrons relaxed (ΔSCF)", "program": "dft", "known_error": "In our tests without moments, this calculation in HSE06 put 15 measured lines of elements past Ti too low by 0.4 to 2.8 eV, so only differences between one element's crystals should be set against measurements."}, "notes": ["The spins were started in the crystal's antiferromagnetic order, but without its U.", "Counted from the valence band's top, an energy tells as much of that top as of the atom's charge, and a spectrum that is counted from the Fermi level would lie higher.", "By the DFT code's own estimate, its PAW data for the atom with the hole could move these energies by up to 0.25 eV.", "The energies are the calculation's own, with no measured line to set their scale. In the supercell, the DFT code's search for a lower state of the electrons was off. Satellites, vibrations and surfaces are left out.", "The remaining notes are on the crystal's structure and ground state.", "In our tests on oxides, the gap in r²SCAN with a U missed measured ones by 0.5 eV on average, and was about as often too wide as too narrow.", "r²SCAN+U can choose the wrong magnetic order, or give one to a crystal that really has none."], "caution": "The crystal's structure or ground state is in some doubt; see the notes after the results.", "values": {"binding_energy_from_the_valence_band_top_eV": 25.23, "counted_from": "the valence band's top"}, "structure": {"cell": {"a": 4.778, "c": 9.149}, "sites": [["Ta", "4e", 0, 0, 0.3306], ["V", "2a", 0, 0, 0], ["O", "4f", 0.313, 0.313, 0], ["O", "8j", 0.2951, 0.2951, 0.3233]], "relaxed_in": "r²SCAN+U (U = 1 eV on V)", "starting_structure": "a measured one from the Crystallography Open Database"}, "ground_state": {"method": "r²SCAN+U", "program": "dft", "energy_above_hull_meV_per_atom": 0, "magnetic_order": "antiferromagnetic"}, "notes_on_the_results": {"notes": ["The same calculation in plain r²SCAN gives 25.99 eV. Part of that difference is the core's own, and alike in all of the element's crystals.", "The hole leaves the supercell charged. The DFT code adds 0.30 eV for its periodic images, with the electrons' permittivity of 7.0 to 8.1 that it gives in PBEsol+U.", "The remaining notes are on the crystal's structure and ground state.", "Its volume ends 5% larger than in the measured structure from which it began, which is beyond the usual error.", "The lowest calculated mixture of competing phases rests on the fitted energy of V, with which that metal's compounds are usually off by 0.1 eV for each of its atoms, and seldom by over 0.3. Alloys and other metal-rich compounds of V are left out in r²SCAN+U, and one of them might lower the mixture."]}, "run_times": {"this_property": ["HSE06 single point (36 atoms, 32 k-points, spin-polarised): 1.9 min on 16 vCPUs (AMD EPYC).", "PBEsol+U DFPT permittivity and Born charges with their ground state (36 atoms, 72 k-points, further k-points of its own for the field's response, spin-polarised): 2.4 min on 16 vCPUs (AMD EPYC).", "pydefect, image-charge correction: 2 s on 4 vCPUs (AMD EPYC).", "HSE06 ΔSCF core-level binding energy from a ground state and a core-hole run (72 atoms, 16 k-points, spin-polarised): 85 min on 32 vCPUs (Intel Xeon).", "r²SCAN+U single point (36 atoms, 32 k-points, spin-polarised): 20 s on 16 vCPUs (AMD EPYC).", "r²SCAN single point (36 atoms, 32 k-points, spin-polarised): 15 s on 16 vCPUs (AMD EPYC).", "r²SCAN ΔSCF core-level binding energy from a ground state and a core-hole run (72 atoms, 16 k-points, spin-polarised): 5.3 min on 16 vCPUs (AMD EPYC).", "Together these used 48 vCPU-hours."]}}